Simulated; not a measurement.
{"formula": "Ta2O3(SeO4)2", "space_group": "R-3m", "property": "dielectric response", "method": {"name": "r²SCAN perturbation theory for the field, and r²SCAN+rVV10 finite displacements for the vibrations, at 0 K", "program": "dft"}, "notes": ["The indices and the reflectance, at normal incidence, hold well below the gap and above the vibrations, and the polarisability is by Clausius and Mossotti's relation. A single permittivity is a mean over directions, and the single index and the reflectance follow from the mean electronic permittivity. The principal indices are listed lowest first, and the birefringence is their spread.", "Tensors have x along a and y in the plane of a and b, and a Born tensor is that of the atom at its site's listed position, with a row for each direction of the field. An element's sites are numbered in the structure's order.", "The listed frequencies are harmonic, at Γ and transverse, with each degenerate set given once, and a negative one is imaginary. Stability away from Γ wasn't calculated.", "The values leave out spin–orbit coupling.", "The remaining notes are on the crystal's structure and ground state.", "In a wide-gap oxide of Ti, V, Nb, Ta, Mo or W, the gap in r²SCAN+rVV10 is typically 0 to 15% below the measured edge of absorption, by our tests."], "structure": {"cell": {"a": 5.44, "c": 24.887}, "sites": [["Ta", "6c", 0, 0, 0.1246], ["Se", "6c", 0, 0, 0.3822], ["O", "6c", 0, 0, 0.3184], ["O", "9d", 0.5, 0, 0.5], ["O", "18h", 0.1619, 0.8381, 0.5923]], "relaxed_in": "r²SCAN+rVV10", "starting_structure": "a calculated one, made by putting other elements into a structure from the Materials Project or the Crystallography Open Database and relaxing it with the learned potential PET-OMat"}, "values": {"static_permittivity": null, "electronic_permittivity": 3.82, "ionic_permittivity": null, "refractive_index": 1.95, "principal_refractive_indices": [1.856, 2.001, 2.001], "birefringence": 0.145, "reflectance_below_the_gap": 0.104, "electronic_polarisability_Å3_per_formula_unit": 24.6, "static_permittivity_tensor": null, "electronic_permittivity_tensor": [[4.0, 0, 0], [0, 4.0, 0], [0, 0, 3.44]], "born_charges_e": [{"site": "Ta", "mean": 8.08, "tensor": [[8.84, 0, 0], [0, 8.84, 0], [0, 0, 6.56]]}, {"site": "Se", "mean": 4.63, "tensor": [[4.82, 0, 0], [0, 4.82, 0], [0, 0, 4.25]]}, {"site": "O1", "mean": -1.24, "tensor": [[-1.01, 0, 0], [0, -1.01, 0], [0, 0, -1.69]]}, {"site": "O2", "mean": -3.07, "tensor": [[-1.23, 0, 0], [0, -5.76, 3.02], [0, 1.81, -2.23]]}, {"site": "O3", "mean": -2.29, "tensor": [[-3.16, 1.19, 1.49], [1.19, -1.78, -0.86], [1.16, -0.67, -1.93]]}], "infrared_active_frequencies_cm-1": [-58, 135, 196, 219, 280, 317, 379, 395, 408, 650, 798, 879, 992, 1084], "permittivity_that_each_adds": null, "other_optical_frequencies_cm-1": [-61, 91, 123, 171, 183, 186, 247, 287, 317, 395, 408, 802, 969, 1024], "highest_polar_longitudinal_frequency_cm-1": 1085}, "ground_state": {"method": "r²SCAN+rVV10", "program": "dft", "energy_above_hull_meV_per_atom": 37, "magnetic_order": "none"}, "notes_on_the_results": {"notes": ["The static permittivity is too unsure to count as a result. A vibration at Γ is imaginary, at 61i cm⁻¹, so in r²SCAN+rVV10 the crystal would distort, unless zero-point motion or heat holds it. The ions' response holds only at a minimum. Moving the atoms along the vibration at 61i cm⁻¹ would lower the space group to R32. From the electrons and the real vibrations alone, the static permittivity would be 32.0 in the plane of a and b and 8.42 along c, with a mean of 24.1.", "The lowest optical vibration's kinetic energy is 100% O, and the highest one's 94% O.", "By site, the lowest vibration's kinetic energy is 55% O3 and 45% O2.", "The structure's symmetry forbids piezoelectricity."], "on_the_method": {"known_error": "In our tests against measurements, in r²SCAN, electronic permittivities under 5, in transition metals' compounds, were typically 10% off (4 crystals)."}}, "run_times": {"this_property": ["r²SCAN+rVV10 finite-difference Γ-point phonons with their ground state (15 atoms, 49 k-points): 34 s on 16 vCPUs (AMD EPYC).", "r²SCAN DFPT permittivity and Born charges with their ground state (15 atoms, 49 k-points, further k-points of its own for the field's response): 16 s on 16 vCPUs (AMD EPYC).", "Together these used 13 vCPU-minutes."]}}